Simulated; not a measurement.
{"formula": "SrInAl", "space_group": "Ima2", "property": "Bader charges", "method": {"name": "r²SCAN, with Bader's analysis of the density", "program": "our DFT code", "known_error": "In our tests on over 100 crystals, our DFT code's and VASP's mean charges of an element differed by 0.01 e in the median, and by about 0.3 e at most, in perchlorates, where our DFT code's match a calculation with all the electrons."}, "notes": ["A Bader charge is not an oxidation state: in a salt it's usually smaller, and in an alloy it also counts how the atoms share the space.", "Our own script averages the atoms' charges, and gives any maximum of the density on a bond between two like atoms of a non-metal or metalloid to those atoms.", "Electrons between the atoms, as in an electride, count as an atom's unless the density has a maximum there."], "caution": "The crystal's structure or ground state is in some doubt; see the notes after the results.", "structure": {"cell": {"a": 4.959, "b": 8.227, "c": 8.067}, "sites": [["Sr", "4b", 0.25, 0.2036, 0], ["In", "4b", 0.25, 0.5982, 0.1881], ["Al", "4b", 0.25, 0.5801, 0.8186]], "relaxed_in": "r²SCAN", "starting_structure": "a calculated one from the Alexandria database"}, "values": {"mean_charges_e": {"Sr": 1.3, "In": -0.93, "Al": -0.37}, "mean_basin_volumes_Å3": {"Sr": 21.1, "In": 34.1, "Al": 27.1}}, "ground_state": {"method": "r²SCAN", "program": "our DFT code", "energy_above_hull_meV_per_atom": 21, "magnetic_order": "none"}, "notes_on_the_results": {"notes": ["The remaining notes are on the crystal's structure and ground state.", "Another structure of this formula, one from the Materials Project in space group C2/m, lies 6 meV per atom below the crystal."]}, "run_times": {"this_property": ["Our DFT code, r²SCAN single point with Bader charges (6 atoms, 576 k-points): 22 s on 4 vCPUs (Intel Xeon)."]}}